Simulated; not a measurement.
{"formula": "Pd8Ge2Si", "space_group": "C2/m", "property": "relaxed structure and formation energy", "method": {"name": "r²SCAN", "program": "dft", "known_error": "On alloys and other crystals with few anions or none in our tests, it missed measured formation enthalpies by 0.05 eV per atom and volumes by 1.5% on average. Its competing phases and elements may have used any of our builds. Put on one zero, their energies agreed within 0.13 meV per atom in nine of ten, but about one magnetic run in fifty ended in another state."}, "notes": ["A learned potential took the relaxation's first steps, and DFT finished it. No distortion of lower symmetry was looked for, except any that an order of spins or orbitals brings, so the crystal may be unstable against one.", "The hull is built from a list of measured and predicted phases of these elements, in the same method. Most of those were relaxed by a learned potential and then loosely by DFT, which in a few left the potential's cell as it was.", "In our tests the cohesive energies of 22 transition metals missed by 0.4 eV per atom on average, and a compound carries its elements' errors in proportion.", "The states at the Fermi level are averaged over about 0.1 eV.", "A label such as Pd1 counts that element's sites, in the structure's order.", "The formation energy is relative to fcc Pd (ferromagnetic in r²SCAN, unlike the real metal; the moments lower that metal by about 10 meV per Pd atom), diamond Ge and diamond Si.", "Our list of phases has no other structure of this formula, so none was compared."], "structure": {"cell": {"a": 14.801, "b": 4.094, "c": 5.676, "beta": 107.96}, "sites": [["Pd", "4i", 0.0936, 0, 0.4399], ["Pd", "4i", 0.1605, 0, 0.9669], ["Pd", "4i", 0.2942, 0, 0.694], ["Pd", "4i", 0.4749, 0, 0.2179], ["Ge", "4i", 0.3212, 0, 0.2969], ["Si", "2a", 0, 0, 0]], "relaxed_in": "r²SCAN", "before_relaxation": {"source": "a calculated one from the Alexandria database", "space_group": "C2/m", "cell": {"a": 14.831, "b": 4.155, "c": 5.735, "beta": 108.47}, "sites": [["Pd", "4i", 0.094, 0, 0.4398], ["Pd", "4i", 0.1609, 0, 0.9652], ["Pd", "4i", 0.2964, 0, 0.6972], ["Pd", "4i", 0.4755, 0, 0.2174], ["Ge", "4i", 0.3215, 0, 0.2982], ["Si", "2a", 0, 0, 0]]}}, "values": {"formation_energy_eV_per_atom": -0.498, "energy_above_hull_meV_per_atom": 27, "cohesive_energy_eV_per_atom": 4.61, "band_gap_eV": 0.0, "states_at_fermi_level_per_eV_per_atom": 0.33, "unenhanced_sommerfeld_coefficient_mJ_per_K2_per_mol_of_atoms": 0.79, "density_g_per_cm3": 10.4, "volume_Å3_per_atom": 14.87, "magnetic_order": "none", "dimensions_of_bonding": 3, "is_polar": false, "nearest_neighbours_Å": {"Pd–Ge": 2.41, "Pd–Si": 2.44}, "neighbours": {"Pd1": "1 Si at 2.45 Å, 2 Ge at 2.62 Å and 10 Pd at 2.74 to 3.20 Å", "Pd2": "1 Si at 2.44 Å, 3 Ge (1 at 2.53 and 2 at 2.60 Å) and 7 Pd at 2.75 to 3.13 Å", "Pd3": "3 Ge (1 at 2.41 and 2 at 2.68 Å) and 8 Pd at 2.75 to 3.00 Å", "Pd4": "1 Ge at 2.45 Å, 2 Si at 2.48 Å and 6 Pd at 2.74 to 3.06 Å", "Ge": "9 Pd at 2.41 to 2.68 Å", "Si": "8 Pd (2 at 2.44, 2 at 2.45 and 4 at 2.48 Å) [cube]"}, "shortest_distances_of_other_pairs_Å": {"Ge–Ge": 3.95}, "lowest_mixture_of_other_formulas": [{"formula": "Pd21Ge8", "space_group": "I4_1/a", "share_of_atoms": 0.586, "formation_energy_eV_per_atom": -0.468, "structure_is_from": "the Materials Project"}, {"formula": "Pd3Si", "space_group": "Pnma", "share_of_atoms": 0.323, "formation_energy_eV_per_atom": -0.608, "structure_is_from": "the Materials Project"}, {"formula": "Pd6Ge2Si", "space_group": "P-62m", "share_of_atoms": 0.091, "formation_energy_eV_per_atom": -0.595, "structure_is_from": "OQMD"}], "energy_above_that_mixture_meV_per_atom": 27}, "notes_on_the_results": {"notes": ["The relaxed crystal is itself among the listed phases, one from Alexandria.", "No lower state came from starting with parallel spins."]}, "run_times": {"relaxation_and_ground_state": ["The learned potential PET-MAD, first guess at the structure, which DFT may not use (11 atoms): 15 s on 4 vCPUs (AMD EPYC).", "r²SCAN single point, 2 runs (11 atoms): 18 s (200 k-points, light settings) and 23 s (72 k-points, spin-polarised) on 4 vCPUs.", "r²SCAN single point, 3 runs (11 atoms): from 7 s (200 k-points, spin-polarised, light settings) to 13 s (576 k-points) on 16 vCPUs (AMD EPYC), summing to 29 s.", "r²SCAN relaxation, 2 runs (11 atoms): 19 s (243 k-points, 6 steps) and 19 s (576 k-points, 5 steps) on 16 vCPUs (AMD EPYC).", "r²SCAN single point with band energies (11 atoms, 315 k-points, bands at 404 k-points): 17 s on 16 vCPUs (AMD EPYC).", "Together these used 26 vCPU-minutes."]}}